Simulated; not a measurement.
{"formula": "LaCuO2", "space_group": "R-3m", "property": "point defect", "of": {"defect": "interstitial H"}, "method": {"name": "HSE06 supercell at one k-point, with the atoms held where r²SCAN left them after a search in PBEsol, and corrected for its size", "program": "VASP 6.6.1, with our DFT code for the band gap and the permittivities, and pydefect 0.10.1 for the correction", "known_error": "Hydrogen's levels were 0.09 eV from measured ones on average in eight semiconductors, though in wide gaps it came out deep where a shallow state is also seen."}, "notes": ["Charges from +1 to −3 were calculated, in a supercell of 48 atoms whose images lie 9.8 Å apart. There, at one mean-value k-point, away from Γ, VASP relaxed 17 defect structures with PBEsol, and then, with r²SCAN, the best at each charge that the defect held. A relaxation stops, often at its first step in the second functional, once it is predicted to gain under 4 meV more in the first or 8 meV in the second, and that gain is counted. One that runs out of steps may have up to 50 meV left. The size correction (after Kumagai and Oba) uses a static permittivity of 8.3 to 14.2 by axis.", "The study in r²SCAN has these doubts. A charge more negative than −1 would be unusual for this defect, and isn't counted. Its last electrons may be trapped on the host's atoms beside it. Whether a charge more negative than −1 is stable isn't known, since that turns on an energy that this method can't give. The hybrid ran only on its structures, so a level beside a charge of −3 isn't settled here either.", "Only its likeliest places were calculated, so a lower one may have been missed. Only the nearest neighbours are listed, so longer bonds may be left out.", "The remaining notes are on the crystal's structure and ground state.", "r²SCAN binds monovalent Cu in oxides too weakly against divalent Cu and the metal, by about 0.1 eV for each Cu atom in our test against measurement. So it makes Cu₂O unstable against CuO and Cu, though the real one is stable.", "r²SCAN puts Cu's and Ag's filled d levels too high, so such a compound's gap is typically 0.8 to 1.5 eV too narrow, and can close."], "caution": "Some of these results are doubtful; see the notes after them.", "structure": {"cell": {"a": 3.853, "c": 16.889}, "sites": [["La", "3a", 0, 0, 0], ["Cu", "3b", 0, 0, 0.5], ["O", "6c", 0, 0, 0.3937]], "relaxed_in": "r²SCAN", "starting_structure": "a measured one from the Crystallography Open Database"}, "values": {"host_band_gap_eV": 3.87, "stable_charges": [1, -1], "further_charges_may_be_stable": true, "transition_levels": [{"charges": "+1/-1", "above_valence_band_eV": 2.25, "below_conduction_band_eV": 1.62}]}, "ground_state": {"method": "r²SCAN", "program": "our DFT code", "energy_above_hull_meV_per_atom": 19, "magnetic_order": "none"}, "notes_on_the_results": {"notes": ["VASP then ran HSE06 on five of the defect's structures and on the perfect cell, with the atoms held. Those are the states that were stable in r²SCAN or might become so, and the hybrid hasn't tested any other charge. The valence-band top is the perfect cell's highest level, moved by r²SCAN's step from its k-point to the true top, and the gap of 3.9 eV is HSE06's by our DFT code.", "As the Fermi level rises through the gap, the defect's charge seems to go from +1 to −1, then −3. (+1/−1) lies 2.25 eV above the valence-band top and 1.62 eV below the conduction-band bottom. It takes more than one electron at once (negative U), and there the charge 0 lies 0.16 eV higher. (−1/−3) isn't settled, and came out 3.63 eV above the valence-band top and 0.24 eV below the conduction-band bottom. It takes more than one electron at once (negative U), and there the charge −2 lies 0.33 eV higher.", "Counting from the valence-band top, the study from r²SCAN's energies, in the same gap, has (+1/0) at 1.98 eV; (0/−1) at 2.36 eV; (−1/−3) at 3.56 eV. Not all of that study's levels are settled.", "At a charge of +1, it has 1 O at 0.99 Å. At a charge of −1, it has 3 Cu at 1.78 to 1.88 Å and 1 La at 2.55 Å. At a charge of −3, it has 3 Cu at 1.82 to 1.91 Å and 1 La at 2.52 Å, and 3 Cu atoms have moved 0.8 to 0.9 Å off their sites.", "Much of the conduction-band bottom lies on La, whose 4f levels r²SCAN misplaces, so the defect's levels are less sure than usual. That near the conduction-band bottom, and at so high a charge, (−1/−3) may not lie in the gap at all, given the error of the correction for the cell's size.", "HSE06 often makes so wide a gap too narrow, by a few tenths of an eV or, in the widest, by over 2 eV, so levels may lie further from one edge or both than is given, and one just inside the true gap may be missed."]}, "run_times": {"this_property": ["Our DFT code, r²SCAN single point (4 atoms, 196 k-points): 6 s on 4 vCPUs (AMD EPYC).", "Our DFT code, HSE06 single point with band energies (4 atoms, 196 k-points, bands at 1 k-point): 17 s on 16 vCPUs (AMD EPYC).", "Our DFT code, r²SCAN single point with band energies (4 atoms, 256 k-points, bands at 4 k-points): 6 s on 4 vCPUs (AMD EPYC).", "Our DFT code, r²SCAN DFPT Γ-point phonons, permittivity and Born charges with their ground state (4 atoms, 196 k-points, further k-points of its own for the field's response): 22 s on 4 vCPUs (AMD EPYC).", "pydefect, finite-size charge corrections, 23 runs: 2 to 3 s each on 4 vCPUs (AMD EPYC), summing to 55 s.", "Its runs, timed or not, include those on the perfect crystal, and the semilocal search for the defect's structures."]}}